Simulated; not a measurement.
{"formula": "ZnTiO3", "space_group": "R3c", "property": "surface energy and band edges", "of": {"face": "(1 0 -1 4)", "terminations": ["half a plane of O, with O at 0.70 Å and Zn at 1.17 Å beneath it as cut", "half a plane of O, with O at 0.96 Å and Ti at 1.22 Å beneath it as cut"]}, "method": {"name": "r²SCAN on a slab", "program": "dft"}, "notes": ["The cut leaves half of one plane on each side, and a face that ends in a whole plane can have very different values.", "The cut breaks 10.6 Ti–O (1.86 to 2.12 Å) and 10.6 Zn–O (2.01 to 2.24 Å) bonds per nm², for the two new faces together.", "The slab's two sides differ, so its energy and stress are their means, and any pair of numbers is in the order of the terminations.", "The slab is bare and stoichiometric. A learned potential (PET-OMat) chose its cut.", "The remaining notes are on the crystal's structure and ground state.", "A real form can lie above another if it is made at high pressure or temperature. DFT can also misrank two forms, as r²SCAN puts rutile above anatase, and hcp Co above bcc.", "In a wide-gap oxide of Ti, V, Nb, Ta, Mo or W, the gap in r²SCAN is typically 0 to 15% below the measured edge of absorption, by our tests."], "caution": "Some of these results are doubtful; see the notes after them.", "values": {"mean_surface_energy_J_per_m2": null, "ionisation_energy_eV": null, "electron_affinity_eV": null}, "structure": {"cell": {"a": 5.084, "c": 13.745}, "sites": [["Zn", "6a", 0, 0, 0], ["Ti", "6a", 0, 0, 0.2206], ["O", "18b", 0.0431, 0.3434, 0.2833]], "relaxed_in": "r²SCAN", "starting_structure": "a calculated one from the Materials Project", "slab": {"atoms": 120, "thickness_A": 16.3, "surface_cell": {"a": 9.02, "b": 9.02, "gamma": 68.6}}}, "ground_state": {"method": "r²SCAN", "program": "dft", "energy_above_hull_meV_per_atom": 35, "magnetic_order": "none"}, "notes_on_the_results": {"notes": ["As cut, the slab has an electric field inside, from a polar cut or from charge that passes between its sides, and it wasn't relaxed. Another termination of this face needn't have one. Such a field tilts a slab's levels, and makes its energy depend on its thickness. So its figures are unreliable, and none is given as a value.", "The remaining notes are on the crystal's structure and ground state.", "Another structure of this formula, one from the Materials Project in space group R-3, lies 26 meV per atom below the crystal."], "on_the_method": {"known_error": "None applies, since it gives no value."}}, "run_times": {"this_property": ["The learned potential PET-OMat, first guess at the structure, which DFT may not use (10 atoms): 9 s on 4 vCPUs (Intel Xeon).", "The learned potential PET-OMat, screening and relaxations of candidate slabs, 5 runs (at most 128 atoms): from 88 s (1 face) to 12 min (13 faces) on 16 vCPUs, summing to 18 min.", "r²SCAN single point, 18 runs: from 25 s (50 atoms, 6 k-points, cell with vacuum) to 23 min (120 atoms, 36 k-points, cell with vacuum) on 16 vCPUs, summing to 59 min.", "r²SCAN single point, 7 runs: from 10 s (10 atoms, 96 k-points) to 80 s (50 atoms, 6 k-points, cell with vacuum) on 4 vCPUs (AMD EPYC), summing to 3.5 min.", "r²SCAN single point (120 atoms, 9 k-points, cell with vacuum): 20 min on 32 vCPUs (Intel Xeon).", "r²SCAN relaxation in a fixed cell, 6 runs (cell with vacuum): from 3.1 min (70 atoms, 9 k-points, 5 steps) to 8.7 min (80 atoms, 8 k-points, 13 steps) on 16 vCPUs, summing to 35 min.", "r²SCAN single point with band energies, 3 runs (12 k-points, cell with vacuum): from 4.3 min (70 atoms, bands at 29 k-points) to 5.1 min (80 atoms, bands at 22 k-points) on 16 vCPUs (AMD EPYC), summing to 14 min.", "r²SCAN single point with band energies (10 atoms, 4×4×4 k-mesh, bands at 1 k-point): 3 s on 4 vCPUs (AMD EPYC).", "HSE06 single point with band energies (10 atoms, 4×4×4 k-mesh, bands at 2 k-points): 11 s on 16 vCPUs (AMD EPYC).", "HSE06 single point, 3 runs (50 atoms, 6 k-points, cell with vacuum): 6.3 to 10 min each on 16 vCPUs (AMD EPYC), summing to 26 min.", "Together these used 52 vCPU-hours.", "These runs were for 6 cuts of its faces together."]}}